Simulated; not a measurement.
{"series": "Capture at the (+3/+2) level of interstitials in wurtzite AlN", "what_changes": "the atom that is put in", "about": "These values are gathered from the members' own records, and the series may have further members that aren't given here. A pair of members is compared in the methods that have both. The methods disagree on it if two put it in opposite orders, each by more than any stated margin, and it's otherwise too close to tell if one is within that margin. Signs are counted likewise. A percentage is null where the mean size is within the margin. Agreement between methods doesn't show that they're right.", "quantities": [{"quantity": "the level above the valence band, in eV", "methods_and_checks": ["DFT, in supercells of 120 to 224 sites, with the screened hybrid HSE06, r²SCAN with 1/ε∞ of exact exchange (DD-r²SCAN), the middle-range hybrid HISS and plain r²SCAN. Each has its own band edges and its own curves, along the line between the two charges' minima. A small v is a vacancy. HSE06's levels passed their lab check, missing 55 measured ones, mostly in Si, Ge and GaN, by 0.13 eV on average (10% of the gap), while HISS's and r²SCAN's failed it. HSE06's differences within a host missed by 0.14 eV, nearly their own mean size, its only three in oxides were about 0.4 eV too shallow, and no gate oxide or silicon nitride was checked."], "members": [{"member": "N_i", "note": "Its own record has further notes. It's outside the gap in r²SCAN.", "HSE06": 0.16, "DD-r²SCAN": 0.47, "HISS": 0.44, "r²SCAN": -0.48}, {"member": "Al_i", "note": "+2 is never the stable charge. Its own record has further notes.", "HSE06": 3.82, "DD-r²SCAN": 4.25, "HISS": 4.33, "r²SCAN": 3.13}], "agreement": {"margin": 0.03, "all methods": {"on_each_member's_sign": {"agree": 1, "disagree": 1}, "on_each_pair's_order": {"agree": 1, "disagree": 0}}, "DD-r²SCAN against HSE06": {"on_each_member's_sign": {"agree": 2, "disagree": 0}, "on_each_pair's_order": {"agree": 1, "disagree": 0}, "mean_difference": 0.37, "mean_absolute_difference_as_percent_of_the_mean_size": 18.6, "mean_absolute_difference_in_changes_between_members_as_percent_of_their_mean_size": 3.3}, "HISS against HSE06": {"on_each_member's_sign": {"agree": 2, "disagree": 0}, "on_each_pair's_order": {"agree": 1, "disagree": 0}, "mean_difference": 0.395, "mean_absolute_difference_as_percent_of_the_mean_size": 19.8, "mean_absolute_difference_in_changes_between_members_as_percent_of_their_mean_size": 6.3}, "r²SCAN against HSE06": {"on_each_member's_sign": {"agree": 1, "disagree": 1}, "on_each_pair's_order": {"agree": 1, "disagree": 0}, "mean_difference": -0.665, "mean_absolute_difference_as_percent_of_the_mean_size": 33.4, "mean_absolute_difference_in_changes_between_members_as_percent_of_their_mean_size": 1.4}}}, {"quantity": "the mean of the two charges' relaxation energies, in eV", "methods_and_checks": ["DFT, in supercells of 120 to 224 sites, with the screened hybrid HSE06, r²SCAN with 1/ε∞ of exact exchange (DD-r²SCAN), the middle-range hybrid HISS and plain r²SCAN. Each has its own band edges and its own curves, along the line between the two charges' minima. A small v is a vacancy. These missed their lab check: 20 in HSE06, mostly in GaN, were too large by 0.17 eV on average (53% of their mean), as an offset and not a factor, though changes within a host were good to 28%."], "members": [{"member": "N_i", "note": "Its own record has further notes.", "HSE06": 1.41, "DD-r²SCAN": 1.48, "HISS": 1.63, "r²SCAN": 1.12}, {"member": "Al_i", "note": "+2 is never the stable charge. Its own record has further notes. HSE06's, DD-r²SCAN's and r²SCAN's rest on an extended curve.", "HSE06": 1.57, "DD-r²SCAN": 1.73, "HISS": 1.73, "r²SCAN": 1.55}], "agreement": {"margin": 0.03, "all methods": {"on_each_member's_sign": {"agree": 2, "disagree": 0}, "on_each_pair's_order": {"agree": 1, "disagree": 0}}, "DD-r²SCAN against HSE06": {"on_each_member's_sign": {"agree": 2, "disagree": 0}, "on_each_pair's_order": {"agree": 1, "disagree": 0}, "mean_difference": 0.115, "mean_absolute_difference_as_percent_of_the_mean_size": 7.7, "mean_absolute_difference_in_changes_between_members_as_percent_of_their_mean_size": 56.2}, "HISS against HSE06": {"on_each_member's_sign": {"agree": 2, "disagree": 0}, "on_each_pair's_order": {"agree": 1, "disagree": 0}, "mean_difference": 0.19, "mean_absolute_difference_as_percent_of_the_mean_size": 12.8, "mean_absolute_difference_in_changes_between_members_as_percent_of_their_mean_size": 37.5}, "r²SCAN against HSE06": {"on_each_member's_sign": {"agree": 2, "disagree": 0}, "on_each_pair's_order": {"agree": 1, "disagree": 0}, "mean_difference": -0.155, "mean_absolute_difference_as_percent_of_the_mean_size": 10.4, "mean_absolute_difference_in_changes_between_members_as_percent_of_their_mean_size": 168.7}}}, {"quantity": "the classical barrier to capturing a hole, in eV, where the level is in the gap and the curves give one under 2.5", "methods_and_checks": ["DFT, in supercells of 120 to 224 sites, with the screened hybrid HSE06, r²SCAN with 1/ε∞ of exact exchange (DD-r²SCAN), the middle-range hybrid HISS and plain r²SCAN. Each has its own band edges and its own curves, along the line between the two charges' minima. A small v is a vacancy. These missed their lab check: half of 16 in HSE06 were 0.12 to 2.3 eV where the measured activation energy is under 0.09, so a high one doesn't show that the real capture is slow."], "members": [{"member": "N_i", "note": "Its own record has further notes. HSE06's rests on an extended curve."}, {"member": "Al_i", "note": "+2 is never the stable charge. Its own record has further notes."}]}]}